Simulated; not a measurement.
{"formula": "Cr2MoO6", "space_group": "P4_2/mnm", "property": "dielectric response", "method": {"name": "r²SCAN+U (U = 1 eV on Cr and 2.7 eV on Mo) finite displacements for the vibrations and the Born charges, by forces and Berry phases, and HSE06 perturbation theory for the electronic permittivity, at 0 K, in its magnetic order", "program": "dft", "known_error": "In our tests of this method on magnetic insulators in which HSE06 gave a value, most of them with a U, the electronic permittivity was typically 5% from the measured one (12 crystals, whose mean errors reached 10%), and the static one typically 7% (15, many measured at room temperature, whose mean errors reached 21%)."}, "notes": ["Perturbation theory here doesn't take r²SCAN with spin, so the electronic permittivity is HSE06's, on the same structure.", "The indices and the reflectance, at normal incidence, hold well below the gap and above the vibrations, and the polarisability is by Clausius and Mossotti's relation. A single permittivity is a mean over directions, and the single index and the reflectance follow from the mean electronic permittivity. The principal indices are listed lowest first, and the birefringence is their spread.", "Tensors have x along a and y in the plane of a and b, and a Born tensor is that of the atom at its site's listed position, with a row for each direction of the field. An element's sites are numbered in the structure's order.", "The listed frequencies are harmonic, at Γ and transverse, with each degenerate set given once. Stability away from Γ wasn't calculated.", "The remaining notes are on the crystal's structure and ground state.", "In our tests on oxides, the gap in r²SCAN with a U missed measured ones by 0.5 eV on average, and was about as often too wide as too narrow.", "r²SCAN+U can choose the wrong magnetic order, or give one to a crystal that really has none."], "caution": "Some of these results are doubtful; see the notes after them.", "values": {"static_permittivity": 21.5, "electronic_permittivity": 6.5, "ionic_permittivity": 15.0, "refractive_index": 2.55, "principal_refractive_indices": [2.497, 2.497, 2.653], "birefringence": 0.156, "reflectance_below_the_gap": 0.191, "electronic_polarisability_Å3_per_formula_unit": 14.4, "static_permittivity_tensor": [[20.3, 0, 0], [0, 20.3, 0], [0, 0, 23.9]], "electronic_permittivity_tensor": [[6.24, 0, 0], [0, 6.24, 0], [0, 0, 7.04]], "born_charges_e": [{"site": "Cr", "mean": 3.57, "tensor": [[3.35, 0.59, 0], [0.59, 3.35, 0], [0, 0, 4.0]]}, {"site": "Mo", "mean": 8.51, "tensor": [[8.12, 0.9, 0], [0.9, 8.12, 0], [0, 0, 9.28]]}, {"site": "O1", "mean": -2.67, "tensor": [[-2.93, -1.88, 0], [-1.88, -2.93, 0], [0, 0, -2.15]]}, {"site": "O2", "mean": -2.57, "tensor": [[-2.24, -1.2, -0.73], [-1.2, -2.24, -0.73], [-0.36, -0.36, -3.24]]}], "infrared_active_frequencies_cm-1": [105, 281, 315, 318, 351, 360, 415, 449, 514, 539, 593, 680], "permittivity_that_each_adds": [0.53, 2.1, 0.79, 2.7, 0.8, 2.38, 2.66, 0.27, 0.28, 0.04, 2.2, 0.22], "other_optical_frequencies_cm-1": [146, 207, 214, 250, 264, 267, 290, 334, 344, 363, 363, 419, 440, 443, 445, 515, 534, 558, 607, 622, 639, 645, 760, 798, 811], "highest_polar_longitudinal_frequency_cm-1": 804}, "structure": {"cell": {"a": 4.582, "c": 8.852}, "sites": [["Cr", "4e", 0, 0, 0.3351], ["Mo", "2a", 0, 0, 0], ["O", "4f", 0.3001, 0.3001, 0], ["O", "8j", 0.3045, 0.3045, 0.3397]], "relaxed_in": "r²SCAN+U (U = 1 eV on Cr and 2.7 eV on Mo)", "starting_structure": "a guess, made by putting other elements into another crystal's structure, and relaxing or resizing it with learned potentials"}, "ground_state": {"method": "r²SCAN+U", "program": "dft", "energy_above_hull_meV_per_atom": 12, "magnetic_order": "antiferromagnetic"}, "notes_on_the_results": {"notes": ["Of the 15.0 that the ions add to the mean permittivity, 2.70 comes from the vibration at 318 cm⁻¹ (kinetic energy 61% Mo and 30% O), 2.66 from that at 415 cm⁻¹ (50% O and 49% Cr) and 2.38 from that at 360 cm⁻¹ (68% O and 32% Cr). The lowest vibration that adds 0.1 or more is at 105 cm⁻¹ (65% Mo and 25% Cr), and adds 0.53. The polar vibrations' mean frequency, weighted by what each adds and taken over inverse squares, is 307 cm⁻¹.", "The lowest optical vibration's kinetic energy is 65% Mo and 25% Cr, and the highest one's 99% O.", "Where the gap without exact exchange is narrow or closed, as it is here, HSE06's electronic permittivity can be far off.", "The structure's symmetry forbids piezoelectricity.", "For comparison, the crystal was relaxed again and calculated wholly in PBEsol, with a U of 2.8 eV on Cr and 4.38 eV on Mo. Its volume there is 0.6% smaller. Its gap on the k-mesh is then 1.07 eV. That gives a mean electronic permittivity of 8.69 and a static one of 21.9, with the lowest vibration at 108 cm⁻¹. That relaxation, and any run in PBEsol with phonons or Berry phases, count in this record's times, but not in its values."]}, "run_times": {"this_property": ["r²SCAN+U finite-difference Γ-point phonons with their ground state (18 atoms, 128 k-points, spin-polarised): 3.8 min on 16 vCPUs (AMD EPYC).", "r²SCAN+U single point with Berry-phase polarisation, 13 runs (18 atoms, 320 k-points, spin-polarised): 14 to 56 s each on 16 vCPUs (AMD EPYC), summing to 7.4 min.", "HSE06 single point (18 atoms, 75 k-points, spin-polarised): 50 s on 16 vCPUs (AMD EPYC).", "HSE06 DFPT permittivity and Born charges with their ground state (18 atoms, 75 k-points, further k-points of its own for the field's response, spin-polarised): 4.3 min on 32 vCPUs (AMD EPYC).", "PBEsol+U single point, 2 runs (18 atoms, spin-polarised): 9 s (75 k-points) and 23 s (192 k-points) on 4 vCPUs (AMD EPYC).", "PBEsol+U relaxation (18 atoms, 75 k-points, spin-polarised, 5 steps): 22 s on 4 vCPUs (AMD EPYC).", "PBEsol+U single point with band energies (18 atoms, 192 k-points, bands at 59 k-points, spin-polarised): 16 s on 16 vCPUs (AMD EPYC).", "PBEsol+U single point with band energies (18 atoms, 192 k-points, bands at 31 k-points, spin-polarised): 37 s on 4 vCPUs (AMD EPYC).", "PBEsol+U DFPT Γ-point phonons, permittivity and Born charges with their ground state (18 atoms, 128 k-points, further k-points of its own for the field's response, spin-polarised): 99 s on 16 vCPUs (AMD EPYC).", "Together these used 6.1 vCPU-hours."]}}